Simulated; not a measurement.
{"formula": "AlWO4", "space_group": "C2/m", "property": "quasiparticle band gap", "method": {"name": "G₀W₀ from r²SCAN, without phonons or spin–orbit coupling, but for the values that name the coupling", "program": "dft", "known_error": "In our tests on 47 oxides of early transition metals, G₀W₀ from r²SCAN was nearly always too wide: by 0.3 eV on average against ten band gaps, and by 1.2 against 37 edges of absorption. With Ti, V or Cr that is probably partly because our basis is incomplete."}, "notes": ["For the gap with spin–orbit coupling, each band edge is moved as the coupling moves it in r²SCAN.", "Excitons absorb light below this gap: by some tens of meV in a covalent semiconductor, by up to several tenths of an eV in an oxide, and by 1 to 4 eV where molecular ions or separate groups, such as NO₂⁻ or VO₄³⁻, hold them.", "The DFT code gives the quasiparticle levels, and our own scripts extrapolate them in plane waves and k-points and interpolate them onto a denser mesh of k-points.", "Coordinates of k are in the reciprocal axes of the conventional cell."], "caution": "Some of these results are doubtful; see the notes after them.", "values": {"band_gap_eV": 2.69, "gap_type": "indirect, but nearly direct", "valence_top_at": "near k = (0.87, 0.2, −0.2)", "conduction_bottom_at": "near k = (0, 0.27, 0.5)", "least_direct_gap_eV": 2.73, "least_direct_gap_at": "near k = (0, 0.24, 0.5)", "numerical_error_eV": 0.06, "quasiparticle_weight_at_valence_top": 0.78, "quasiparticle_weight_at_conduction_bottom": 0.78, "gap_between_the_same_states_in_r²SCAN_eV": 1.4, "gap_between_the_same_states_with_bare_exchange_eV": 8.9, "band_gap_with_spin_orbit_eV": 2.66, "valence_top_with_spin_orbit_at": "near k = (0.7, 0.16, −0.27)", "conduction_bottom_with_spin_orbit_at": "near k = (0.01, 0.28, −0.5)", "least_direct_gap_with_spin_orbit_eV": 2.71}, "structure": {"cell": {"a": 9.114, "b": 5.726, "c": 4.562, "beta": 92.34}, "sites": [["Al", "4i", 0.2393, 0, 0.5108], ["W", "4g", 0, 0.2721, 0], ["O", "4i", 0.0973, 0, 0.8007], ["O", "4i", 0.385, 0, 0.2221], ["O", "8j", 0.1506, 0.2544, 0.3027]], "relaxed_in": "r²SCAN+U (U = 3 eV on W)", "starting_structure": "a measured one from the Crystallography Open Database"}, "ground_state": {"method": "r²SCAN+U", "program": "dft", "energy_above_hull_meV_per_atom": 0, "band_gap_eV": 2.09, "band_gap_with_spin_orbit_eV": 2.04, "magnetic_order": "none"}, "notes_on_the_results": {"notes": ["G₀W₀ starts from r²SCAN without the U, whose gap on this structure is 1.39 eV.", "Other k-points, in another valley or along a flat band, lie so near an edge in energy that whether the gap is direct is too close to tell.", "On 64 k-points, with the screening and the empty bands cut off at 100 eV, G₀W₀'s gap is an unconverged 2.59 eV. Extrapolating the mesh, from 32 and 64 points, changes that by −0.01 eV. Extrapolating the basis, by runs with harder PAW files and cutoffs of up to 260 eV on a coarser mesh, and by a remainder that is fitted to higher cutoffs in small cells, changes it by +0.11 eV. An edge lies between the mesh's points, where the correction is interpolated. The numerical error is about ±0.06 eV, mostly from the basis.", "Spin–orbit coupling changes r²SCAN's gap by under 0.02 eV.", "The remaining notes are on the crystal's structure and ground state.", "Two compounds that might be among its lowest competing phases, W₈O₂₁ (from the Materials Project, space group Pbam, with 116 atoms in its primitive cell) and W₂₅O₇₃ (from the Materials Project, space group P2/c, with 196 atoms in its primitive cell), went uncalculated, so the energy above the hull may be too low."]}, "run_times": {"this_property": ["G₀W₀@r²SCAN quasiparticle energies with their ground state, 4 runs (12 atoms): from 22 s (2×2×2 k-mesh, 311 bands, 100 eV screening cutoff) to 2.5 min (32 k-points, 311 bands, 100 eV screening cutoff) on 4 vCPUs (AMD EPYC), summing to 6.0 min.", "G₀W₀@r²SCAN quasiparticle energies with their ground state, 2 runs (12 atoms): 4.2 min (2×2×2 k-mesh, 1,195 bands, 260 eV screening cutoff) and 4.7 min (64 k-points, 311 bands, 100 eV screening cutoff) on 16 vCPUs (AMD EPYC).", "r²SCAN+U single point with band energies, 2 runs (12 atoms, 320 k-points): 10 s (bands at 5 k-points) and 11 s (bands at 19 k-points) on 4 vCPUs (AMD EPYC).", "r²SCAN single point, 2 runs (12 atoms): 3 s (80 k-points) and 8 s (320 k-points) on 4 vCPUs (AMD EPYC).", "r²SCAN single point with band energies, 4 runs (12 atoms, 80 k-points): from 4 s (bands at 9 k-points) to 10 s (bands at 119 k-points) on 4 vCPUs (AMD EPYC), summing to 24 s.", "r²SCAN+SOC single point with band energies (12 atoms, 80 k-points, with a search for the band edges): 88 s on 16 vCPUs (AMD EPYC).", "Together these used 3.2 vCPU-hours."]}}